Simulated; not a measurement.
{"formula": "Pd2VTe6", "space_group": "Pnnm", "property": "relaxed structure and formation energy", "method": {"name": "r²SCAN+rVV10", "program": "dft"}, "notes": ["A learned potential took the relaxation's first steps, and DFT finished it. No distortion of lower symmetry was looked for, except any that an order of spins or orbitals brings, so the crystal may be unstable against one.", "The values with spin–orbit coupling rest on a further run, with no atom moved and the spins started along c. All the others leave it out.", "The hull is built from a list of measured and predicted phases of these elements, in the same method. Most of those were relaxed by a learned potential and then loosely by DFT, which in a few left the potential's cell as it was.", "In our tests the cohesive energies of 22 transition metals missed by 0.4 eV per atom on average, and a compound carries its elements' errors in proportion.", "The states at the Fermi level are averaged over about 0.1 eV.", "A label such as Te1 counts that element's sites, in the structure's order.", "The formation energy is relative to fcc Pd (ferromagnetic in r²SCAN+rVV10, unlike the real metal; the moments lower that metal by about 10 meV per Pd atom), bcc V and trigonal Te.", "Our list of phases has no other structure of this formula, so none was compared.", "r²SCAN+rVV10 can give a metal moments that are too large, or that the real one lacks, and can choose the wrong order."], "structure": {"cell": {"a": 5.376, "b": 7.03, "c": 11.908}, "sites": [["Pd", "4e", 0, 0, 0.1717], ["V", "2c", 0, 0.5, 0], ["Te", "4g", 0.2683, 0.1724, 0], ["Te", "8h", 0.2219, 0.1858, 0.3461]], "relaxed_in": "r²SCAN+rVV10", "before_relaxation": {"source": "a calculated one from the Alexandria database", "space_group": "Pnnm", "cell": {"a": 5.438, "b": 7.053, "c": 12.023}, "sites": [["Pd", "4e", 0, 0, 0.1723], ["V", "2c", 0, 0.5, 0], ["Te", "4g", 0.2652, 0.1728, 0], ["Te", "8h", 0.2247, 0.1822, 0.3477]]}}, "values": {"formation_energy_eV_per_atom": -0.335, "energy_above_hull_meV_per_atom": 80, "cohesive_energy_eV_per_atom": 3.54, "band_gap_eV": 0.0, "states_at_fermi_level_per_eV_per_atom": 0.41, "unenhanced_sommerfeld_coefficient_mJ_per_K2_per_mol_of_atoms": 0.97, "density_g_per_cm3": 7.6, "volume_Å3_per_atom": 25.0, "magnetic_order": "antiferromagnetic", "kind_of_order_is_decided_in_this_method": true, "net_moment_μB_per_formula_unit": 0.0, "formation_energy_with_spin_orbit_eV_per_atom": -0.332, "band_gap_with_spin_orbit_eV": 0.0, "states_at_fermi_level_with_spin_orbit_per_eV_per_atom": 0.41, "dimensions_of_bonding": 3, "is_polar": false, "nearest_neighbours_Å": {"Pd–Te": 2.68, "V–Te": 2.7}, "neighbours": {"Pd": "6 Te (2 at 2.68, 2 at 2.73 and 2 at 2.78 Å) [PdTe₆ octahedron, angles 81 to 102°]", "V": "6 Te (4 at 2.70 and 2 at 2.72 Å) [VTe₆ octahedron, angles 83 to 97°]", "Te1": "1 V at 2.72 Å, 2 Pd at 2.78 Å and 2 Te at 3.21 Å", "Te2": "2 Pd at 2.68 and 2.73 Å, 1 V at 2.70 Å and 1 Te at 3.21 Å"}, "lowest_mixture_of_other_formulas": [{"formula": "PdTe2", "space_group": "P-3m1", "share_of_atoms": 0.667, "formation_energy_eV_per_atom": -0.349, "structure_is_from": "the Materials Project"}, {"formula": "VTe2", "space_group": "Pa-3", "share_of_atoms": 0.333, "formation_energy_eV_per_atom": -0.547, "structure_is_by_analogy": true}], "energy_above_that_mixture_meV_per_atom": 80}, "notes_on_the_results": {"notes": ["Through its 6 Te, Pd shares edges with 1 Pd and 2 V, and corners with 4 Pd (Pd–Te–Pd 125°) and 2 V. Through its 6 Te, V shares edges with 4 Pd, and corners with 4 Pd."], "on_the_method": {"known_error": "On compounds with a large volume per atom in our tests, it missed measured formation enthalpies by 0.06 eV per atom and volumes by 1.7% on average. Its competing phases and elements may have used any of our builds. Put on one zero, their energies agreed within 0.13 meV per atom in nine of ten, but about one magnetic run in fifty ended in another state."}}, "run_times": {"relaxation_and_ground_state": ["The learned potential PET-OMat, first guess at the structure, which DFT may not use (18 atoms): 6 s on 4 vCPUs (Intel Xeon).", "r²SCAN+rVV10 single point (18 atoms, 24 k-points, spin-polarised): 43 s on 4 vCPUs (Intel Xeon).", "r²SCAN+rVV10 single point, 12 runs: from 14 s (18 atoms, 105 k-points, light settings) to 2.5 min (36 atoms, 40 k-points, spin-polarised, light settings) on 16 vCPUs (Intel Xeon), summing to 12 min.", "r²SCAN+rVV10 relaxation, 2 runs (spin-polarised): 87 s (18 atoms, 108 k-points, 6 steps) and 4.4 min (36 atoms, 48 k-points, 5 steps) on 16 vCPUs (Intel Xeon).", "r²SCAN+rVV10 single point with band energies (36 atoms, 108 k-points, bands at 111 k-points, spin-polarised): 5.9 min on 16 vCPUs (Intel Xeon).", "r²SCAN+rVV10 single point with density of states (36 atoms, 24 k-points, 192-point k-mesh for the density of states, spin-polarised): 3.0 min on 16 vCPUs (Intel Xeon).", "r²SCAN+rVV10+SOC single point with density of states (36 atoms, 24 k-points, 192-point k-mesh for the density of states): 4.8 min on 16 vCPUs (Intel Xeon).", "Together these used 8.3 vCPU-hours."]}}